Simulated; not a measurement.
{"property": "formation energy and charge levels of a defect in a 2D semiconductor or insulator", "host": "monolayer HfS₂ (1T)", "formula": "HfS2", "defect": "an interstitial of Pt inside the layer", "symbol": "Pt_i", "series": ["Interstitials in monolayer HfS₂, with what is put in changing", "Monolayers with Pt as an interstitial, with the host changing"], "method": "Plane-wave PAW DFT, on a free-standing monolayer that repeats only in its plane, with no symmetry and no vibrations. r²SCAN+rVV10 made 9 rough relaxations in a cell of 36 sites at one k-point, from different sites, and from the lowest neutral shapes among 120 relaxations in a learned potential. The search had no starts from the learned potential PET-MAD. In 3,051 other cases its starts gave a neutral form over 0.1 eV (4% of a typical gap) below the other first starts' in 1.0%, and such a form of another defect in 2.4%. That test covered only neutral states.", "no_result": "No interstitial was found, since from every start the neutral atom came out of the layer or displaced another. In the lowest of their ends: One Pt lies 0.51 Å beyond the sheet's outer plane of atoms, in line with a site of S on the sheet's far side along the normal, with 3 S at 2.31 and 2.33 (×2) Å and 3 Hf at 2.83 Å.", "run_times": ["r²SCAN+rVV10 single point (36 atoms): 14 s on 4 vCPUs (AMD EPYC).", "r²SCAN+rVV10 rough relaxations of the search, up to eight in turn, in the DFT code, 2 runs (37 atoms): 209 to 413 s each on 4 vCPUs (AMD EPYC 9755).", "relaxations with a learned potential, and not DFT (37 atoms): 10 s on one shared H100."]}